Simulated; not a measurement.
{"material": "amorphous SiO₂/largely crystalline HfO₂ with an oxide layer of 50% Mg and 50% Sm", "family": "dipole layers between amorphous silica and largely crystalline hafnia", "design": {"dopant": "Mg", "codopant": "Sm", "share": 50}, "added_cations_1e14_per_cm2": {"Mg": 3.63, "Sm": 3.63}, "method": "Learned potentials made this structure. NEP89 quenched the two films, and PET-MAD relaxed them, and then, with every mass set to 25 u, melted the middle of the stack at 5000 K, held it at 3200 K for 4.5 ps, cooled it to 1400 K in 9 ps and then to 100 K, and relaxed it. r²SCAN in our DFT code at 500 eV (PAW, Γ point, dipole correction) then relaxed it for up to 12 steps, towards 0.12 eV/Å. Atoms tagged 0 stayed where the potentials put them, and those tagged 2 moved as one body. The undoped stacks' and crystalline oxides' values were calculated beforehand in our DFT code, with the same PAW files. A threshold shift is the vacuum step of a blank, which is the same stack with a layer of HfO₂, less this stack's. The learned potential is poor for open 4f shells, so it melted Y in place of Sm, and only the DFT relaxation tells the two apart. There Sm is trivalent, with its 4f electrons held in the core, so their levels are left out of the gap.", "check_against_measurements": "This method missed its check: for six elements, differences between mean shifts were 0.32 V off, where 0.25 was allowed and predicting no change gives 0.44. That supports a large change's direction, and not its size. The other quantities are unchecked. No measured shift was compared for Sm.", "limits": "There is no silicon channel, gate metal or fixed charge, and the layer was put at the interface by hand. The potentials have no explicit long-range electrostatics. PET-MAD's energies favour large dipoles more than r²SCAN's do, so it probably exaggerates differences between layers. The slab's free faces can set its gap. The melt's height is fixed by an assumed volume for each oxide, which the added thickness mostly repeats.", "note": "This is one small glass. Its step scatters from glass to glass by 0.6 to 1.2 V, depending on the layer, so only the mean of many is a prediction. A state's shares are as our DFT code divides it among the atoms, and another division would give other shares.", "caution": "Some of these results are doubtful; see the notes after them.", "zero_of_the_shifts": "The blank only adds HfO₂ to HfO₂, which should shift nothing, yet its vacuum step lies 0.26 ± 0.05 V from that of the stack with no layer, for an unknown cause. So the zero of these shifts is unsure by about that much, and those from the blank were mostly more negative than the measured ones.", "threshold_shift_of_all_cells_V": {"mean": -0.436, "standard_error": 0.072, "cells": 128, "mean_from_the_stack_with_no_layer": -0.172}, "r2SCAN": {"vacuum_step_hafnia_less_silica_eV": -1.507, "slab_gap_eV": 4.221, "highest_filled_state_shares": {"Si": 0.04, "O": 0.94, "Hf": 0.0, "Sm": 0.0, "Mg": 0.02}, "lowest_empty_state_shares": {"Si": 0.0, "O": 0.4, "Hf": 0.59, "Sm": 0.0, "Mg": 0.0}, "threshold_shift_V": -0.358, "largest_force_left_eV_per_angstrom": 1.548, "dopants": {"Mg": {"effective_coordination_number": 4.24, "oxygen_bond_angstrom": 2.0, "share_of_its_oxygens_on_Si": 0.47, "share_of_its_oxygens_on_Hf": 0.53}, "Sm": {"effective_coordination_number": 5.28, "oxygen_bond_angstrom": 2.306, "share_of_its_oxygens_on_Si": 0.86, "share_of_its_oxygens_on_Hf": 0.48}}, "Si_O_Si_bridges": 36, "oxygens_on_one_Si": 25, "O_O_bonds": 0}, "structure_from_the_learned_potentials": {"cell_angstrom": [10.5, 10.5, 29.0], "elements": "Si O O O O Si O Si O O O O O O O O Si O O O O Si Si O Si Si Si Si O O O O O O O O O Si O O O Si Si O O O Si O Si Si Si Si O O Si O O O O O O O Si Si O O Si Si O Si O O O O O O O Hf O O O O O O Hf Hf Hf Hf Hf Hf Hf O O Hf Hf Hf Hf Hf Hf Hf Hf Hf Hf O O O O O Hf O O O Hf O O Hf O O O O O O O O O O O O O Hf O O Hf O O O O O Hf O O O O O O O O Sm O Sm Sm Mg Mg Sm O Mg O Mg O O O O", "tags": "000001100110010111111111100010001000000110111110011101001001010011111110221112121112121112222121111112212212211121221112221222122211222211122112111111111111111111", "positions_angstrom": [[9.438, 1.567, 7.487], [3.667, 6.087, 7.647], [10.252, 8.343, 5.867], [7.912, 2.169, 7.64], [0.241, 3.894, 8.768], [9.811, 9.408, 12.104], [5.741, 10.365, 13.594], [0.986, 3.529, 7.395], [6.335, 0.138, 7.402], [8.588, 4.898, 12.666], [5.934, 0.278, 11.038], [3.45, 8.221, 9.17], [4.907, 9.695, 5.51], [1.44, 1.931, 11.028], [9.073, 8.654, 8.366], [9.874, 0.833, 15.244], [2.021, 6.2, 14.95], [1.45, 6.865, 16.321], [0.718, 5.468, 10.889], [6.423, 4.356, 14.096], [0.655, 8.978, 12.912], [6.125, 7.238, 11.004], [4.007, 9.792, 16.524], [3.041, 5.02, 15.299], [10.155, 4.895, 9.849], [6.342, 1.71, 7.757], [2.511, 9.424, 8.58], [1.383, 8.343, 6.07], [8.544, 9.33, 13.089], [2.467, 2.821, 7.517], [5.47, 8.047, 7.45], [5.261, 2.635, 6.941], [7.216, 2.567, 11.752], [9.355, 0.16, 6.706], [1.267, 4.969, 6.721], [10.402, 2.577, 6.631], [9.43, 6.233, 9.107], [3.481, 10.419, 5.922], [10.253, 1.352, 8.881], [1.69, 10.214, 9.695], [5.288, 6.563, 9.761], [2.72, 5.62, 6.4], [7.346, 5.553, 13.475], [9.168, 3.777, 10.561], [6.008, 2.139, 9.281], [5.264, 8.402, 11.71], [9.033, 2.106, 14.738], [7.583, 8.795, 6.121], [6.082, 9.27, 6.586], [5.969, 1.89, 10.839], [5.077, 9.94, 12.154], [8.942, 7.679, 9.644], [2.229, 6.995, 5.636], [9.959, 0.19, 11.154], [9.071, 9.065, 6.778], [2.196, 9.582, 5.351], [10.493, 1.339, 18.106], [1.453, 8.596, 7.676], [3.56, 4.339, 5.734], [7.444, 7.758, 10.235], [3.37, 10.364, 7.562], [9.811, 8.085, 11.004], [4.518, 7.212, 8.459], [3.714, 2.834, 6.42], [10.222, 6.842, 18.248], [9.395, 2.523, 13.168], [8.759, 7.314, 18.89], [8.644, 3.384, 12.016], [6.516, 6.329, 12.308], [0.615, 0.879, 10.19], [4.728, 2.467, 11.665], [3.457, 1.497, 5.491], [0.207, 9.858, 21.622], [3.711, 2.084, 21.83], [3.605, 3.397, 18.034], [3.527, 8.818, 17.827], [3.53, 2.322, 14.028], [7.21, 0.612, 23.211], [5.687, 6.004, 16.56], [7.205, 9.858, 21.624], [1.895, 2.073, 16.399], [7.116, 3.325, 17.951], [1.901, 3.606, 20.034], [5.457, 7.019, 23.642], [7.235, 4.685, 19.503], [3.709, 0.61, 23.21], [0.21, 10.26, 19.472], [7.184, 9.99, 19.445], [5.329, 7.378, 17.91], [1.958, 8.449, 22.107], [8.958, 3.202, 22.126], [8.956, 4.576, 23.596], [1.959, 1.762, 23.646], [6.892, 4.554, 16.174], [5.458, 8.449, 22.106], [1.789, 7.561, 18.243], [1.607, 2.504, 18.338], [5.506, 2.086, 18.221], [3.401, 3.178, 15.766], [3.68, 4.909, 19.489], [3.722, 10.088, 19.552], [7.207, 5.868, 23.221], [3.707, 5.869, 23.22], [5.373, 8.689, 19.8], [8.957, 7.018, 23.642], [5.456, 9.823, 23.573], [5.404, 0.742, 19.774], [1.956, 4.576, 23.595], [5.459, 3.201, 22.127], [5.625, 5.941, 19.398], [9.138, 8.621, 19.879], [4.165, 0.657, 17.438], [0.207, 5.868, 23.22], [2.096, 0.846, 19.502], [3.706, 4.609, 21.641], [0.209, 0.612, 23.21], [0.687, 9.32, 17.755], [5.45, 3.443, 19.926], [3.546, 6.394, 18.106], [0.207, 4.61, 21.64], [5.458, 4.577, 23.595], [7.208, 4.611, 21.64], [1.798, 6.077, 19.712], [0.208, 2.087, 21.831], [8.961, 9.821, 23.574], [1.957, 7.018, 23.64], [7.963, 6.166, 14.858], [3.708, 7.332, 21.825], [0.207, 7.332, 21.823], [8.958, 8.448, 22.107], [9.0, 3.515, 19.935], [5.408, 2.935, 16.088], [1.96, 3.201, 22.126], [8.959, 1.761, 23.648], [7.208, 7.332, 21.824], [7.21, 2.086, 21.832], [7.504, 1.495, 14.717], [7.455, 8.098, 18.217], [0.065, 5.056, 19.636], [5.461, 1.761, 23.649], [1.959, 9.824, 23.575], [8.7, 6.122, 20.029], [7.084, 0.739, 17.858], [3.703, 9.857, 21.622], [8.833, 0.572, 19.817], [5.437, 9.05, 16.25], [2.464, 7.208, 13.768], [0.569, 6.723, 12.512], [8.913, 3.485, 15.66], [7.403, 9.85, 14.828], [9.938, 5.442, 16.272], [8.69, 2.036, 18.465], [0.889, 0.298, 16.325], [5.696, 2.284, 13.737], [8.116, 5.544, 17.663], [2.472, 9.202, 13.635], [0.606, 5.551, 14.365], [2.953, 1.747, 12.147], [1.987, 8.778, 19.978], [3.504, 10.279, 12.33], [0.426, 4.164, 17.872], [2.784, 9.883, 15.484]]}, "structure_after_r2SCAN": {"cell_angstrom": [10.5, 10.5, 29.0], "elements": "Si O O O O Si O Si O O O O O O O O Si O O O O Si Si O Si Si Si Si O O O O O O O O O Si O O O Si Si O O O Si O Si Si Si Si O O Si O O O O O O O Si Si O O Si Si O Si O O O O O O O Hf O O O O O O Hf Hf Hf Hf Hf Hf Hf O O Hf Hf Hf Hf Hf Hf Hf Hf Hf Hf O O O O O Hf O O O Hf O O Hf O O O O O O O O O O O O O Hf O O Hf O O O O O Hf O O O O O O O O Sm O Sm Sm Mg Mg Sm O Mg O Mg O O O O", "tags": "000001100110010111111111100010001000000110111110011101001001010011111110221112121112121112222121111112212212211121221112221222122211222211122112111111111111111111", "positions_angstrom": [[9.438, 1.567, 7.487], [3.667, 6.087, 7.647], [10.252, 8.343, 5.867], [7.912, 2.169, 7.64], [0.241, 3.894, 8.768], [9.788, 9.417, 12.095], [5.665, 10.366, 13.599], [0.986, 3.529, 7.395], [6.335, 0.138, 7.402], [8.465, 5.009, 12.651], [5.941, 0.445, 11.092], [3.45, 8.221, 9.17], [4.907, 9.695, 5.51], [1.333, 1.939, 10.998], [9.073, 8.654, 8.366], [9.603, 0.932, 15.208], [1.93, 6.571, 14.838], [1.23, 7.232, 16.148], [0.774, 5.459, 10.824], [6.266, 4.557, 14.063], [0.705, 9.145, 12.821], [6.099, 7.362, 10.96], [3.743, 10.072, 16.46], [2.753, 5.277, 15.279], [10.152, 4.897, 9.842], [6.342, 1.71, 7.757], [2.511, 9.424, 8.58], [1.383, 8.343, 6.07], [8.55, 9.332, 13.105], [2.467, 2.821, 7.517], [5.47, 8.047, 7.45], [5.261, 2.635, 6.941], [7.092, 2.765, 11.73], [9.355, 0.16, 6.706], [1.267, 4.969, 6.721], [10.402, 2.577, 6.631], [9.43, 6.233, 9.107], [3.481, 10.419, 5.922], [10.253, 1.352, 8.881], [1.659, 10.169, 9.716], [5.282, 6.606, 9.765], [2.72, 5.62, 6.4], [7.224, 5.701, 13.409], [9.138, 3.831, 10.567], [5.989, 2.192, 9.25], [5.221, 8.554, 11.579], [8.828, 2.265, 14.724], [7.583, 8.795, 6.121], [6.082, 9.27, 6.586], [5.898, 2.038, 10.812], [5.052, 10.054, 12.127], [8.955, 7.683, 9.642], [2.229, 6.995, 5.636], [9.853, 0.178, 11.102], [9.071, 9.065, 6.778], [2.196, 9.582, 5.351], [10.197, 1.619, 17.977], [1.453, 8.596, 7.676], [3.56, 4.339, 5.734], [7.461, 7.8, 10.229], [3.37, 10.364, 7.562], [9.852, 8.097, 10.982], [4.518, 7.212, 8.459], [3.714, 2.834, 6.42], [9.951, 7.117, 18.073], [9.26, 2.634, 13.169], [8.432, 7.527, 18.666], [8.544, 3.508, 12.008], [6.382, 6.463, 12.271], [0.554, 0.845, 10.192], [4.602, 2.629, 11.529], [3.457, 1.497, 5.491], [-0.113, 10.143, 21.467], [3.391, 2.369, 21.676], [3.309, 3.662, 17.91], [3.201, 9.108, 17.726], [3.279, 2.564, 13.92], [6.89, 0.896, 23.056], [5.414, 6.284, 16.444], [6.886, 10.142, 21.469], [1.602, 2.348, 16.259], [6.847, 3.639, 17.843], [1.58, 3.894, 19.891], [5.138, 7.303, 23.487], [6.938, 5.001, 19.389], [3.389, 0.895, 23.055], [-0.1, 10.536, 19.326], [6.887, 10.267, 19.295], [5.009, 7.666, 17.784], [1.638, 8.734, 21.952], [8.639, 3.487, 21.972], [8.637, 4.861, 23.441], [1.64, 2.046, 23.491], [6.645, 4.867, 16.116], [5.139, 8.733, 21.952], [1.486, 7.842, 18.12], [1.302, 2.787, 18.194], [5.226, 2.385, 18.111], [3.129, 3.436, 15.644], [3.37, 5.191, 19.341], [3.418, 10.401, 19.418], [6.888, 6.153, 23.066], [3.388, 6.154, 23.066], [5.067, 8.976, 19.66], [8.638, 7.302, 23.487], [5.137, 10.108, 23.419], [5.119, 1.025, 19.663], [1.636, 4.861, 23.44], [5.14, 3.485, 21.972], [5.314, 6.22, 19.263], [8.803, 8.86, 19.677], [3.883, 0.935, 17.373], [-0.112, 6.152, 23.065], [1.785, 1.127, 19.374], [3.386, 4.893, 21.486], [-0.111, 0.896, 23.055], [0.386, 9.596, 17.618], [5.143, 3.732, 19.79], [3.24, 6.669, 17.962], [-0.113, 4.894, 21.485], [5.138, 4.861, 23.44], [6.889, 4.895, 21.486], [1.498, 6.37, 19.592], [-0.111, 2.371, 21.676], [8.641, 10.106, 23.42], [1.637, 7.302, 23.485], [7.779, 6.372, 14.798], [3.389, 7.617, 21.67], [-0.113, 7.616, 21.668], [8.639, 8.732, 21.952], [8.704, 3.798, 19.792], [5.137, 3.208, 16.009], [1.64, 3.485, 21.972], [8.639, 2.045, 23.494], [6.888, 7.616, 21.669], [6.89, 2.371, 21.677], [7.31, 1.66, 14.726], [7.145, 8.389, 18.006], [-0.23, 5.339, 19.488], [5.141, 2.046, 23.494], [1.64, 10.108, 23.42], [8.412, 6.412, 19.906], [6.793, 1.036, 17.728], [3.384, 10.142, 21.467], [8.524, 0.848, 19.684], [5.145, 9.296, 16.22], [2.704, 7.536, 13.82], [1.185, 7.026, 12.083], [8.742, 3.658, 15.607], [7.393, 9.938, 14.886], [9.768, 5.718, 15.986], [8.4, 2.328, 18.335], [0.681, 0.543, 16.227], [5.513, 2.444, 13.698], [7.854, 5.917, 17.584], [2.45, 9.492, 13.615], [0.614, 6.047, 14.021], [2.86, 1.903, 12.056], [1.677, 9.072, 19.836], [3.487, 10.45, 12.249], [0.165, 4.451, 17.736], [2.55, 10.223, 15.409]]}, "notes_on_the_results": {"known_limit": "Where our DFT code holds a lanthanide's 4f shell in the core, it uses pslibrary's PAW files with an added f projector. That projector was set by agreement with VASP, so a repeat in VASP isn't wholly independent. "}, "run_times": ["melt and quench of 2 cells with the learned potential PET-MAD, 64 runs (162 atoms): 2,073 to 5,385 s each on 4 vCPUs (AMD EPYC, Intel Xeon).", "r²SCAN relaxation in our DFT code, 128 runs (162 atoms): 126 to 837 s each on 16 vCPUs (AMD EPYC, Intel Xeon).", "HSE06 single point in our DFT code, 4 runs (162 atoms): 454 to 574 s each on 16 vCPUs (AMD EPYC)."]}